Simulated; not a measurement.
{"subject": "InP with Sn on 6.25% of the In sites (1.2×10²¹ cm⁻³)", "series": ["Dopants on 6.25% of the In sites of InP (1.2×10²¹ cm⁻³)", "Sn on In in InP"], "host": {"name": "InP", "space_group": "F-43m", "conventional_vectors_ang": {"a": [5.886, 0.0, 0.0], "b": [0.0, 5.886, 0.0], "c": [0.0, 0.0, 5.886]}, "about": "Its lattice was relaxed beforehand in our DFT code, with r²SCAN+rVV10.", "conduction_edge_at": "Γ", "valence_edge_at": "Γ"}, "cell": {"about": "One neutral dopant in a periodic cell with the undoped lattice, so the dopants form an ordered array, all of them substitutional, with no pairs, clusters or compensating defects. It doesn't show whether so much can be dissolved, or how much of it would be active in a real sample. In particular, one neutral dopant can't form a negative DX centre by taking another's electron.", "formula": "In15P16Sn", "nearest_dopants_apart_ang": 10.2, "vectors_ang": [[-5.886, 5.886, 5.886], [5.886, -5.886, 5.886], [5.886, 5.886, -5.886]]}, "structure": {"method": "r²SCAN in VASP 6.6.1 (our patched build), on a k-mesh of 3×3×3, through Γ, with our own optimiser. PBEsol first relaxed 6 starts with no symmetry in a cell of 64 atoms: the dopant on its site, with its neighbours moved out or in, with a bond broken in either of two ways, and shaken. r²SCAN then relaxed the lowest few there, each with the symmetry that it nearly had, and the best once more with no symmetry and a bond stretched. The lowest, and up to three others that might be lower at this concentration, were then relaxed in this cell. A form with less symmetry is taken only if it's lower by about 0.03 eV. In r²SCAN, a dopant whose valence differs from the replaced atom's began with a moment, and unless one is given lost it, or was lower without it. A hybrid's own relaxation, which wasn't run, might trap a carrier that this leaves free.", "site": "In site, beside 4 P", "point_group": "-43m", "keeps_the_site's_symmetry": true, "dopant's_move_ang": 0.0, "bonds_ang": ["P 2.589", "P 2.589", "P 2.589", "P 2.589"], "the_replaced_atom's_bonds_ang": ["P 2.549", "P 2.549", "P 2.549", "P 2.549"], "atoms_near_the_dopant_ang": ["Sn 0.000 0.000 0.000", "P 1.495 -1.495 -1.495", "P -1.495 1.495 -1.495", "P -1.495 -1.495 1.495", "P 1.495 1.495 1.495", "In 0.011 -2.954 2.954", "In 0.011 2.954 -2.954", "In -2.954 0.011 2.954", "In 2.954 2.954 -0.012", "In 2.954 -0.012 2.954", "In -2.954 2.954 0.011", "In -0.012 2.954 2.954", "In -0.012 -2.954 -2.954", "In 2.954 0.011 -2.954", "In 2.954 -2.954 0.011", "In -2.954 -0.012 -2.954", "In -2.954 -2.954 -0.012"]}, "lattice_strain": {"method": "r²SCAN in VASP 6.6.1 (our patched build): the doped cell's stress, less the undoped cell's and corrected for the plane waves' cutoff and the forces left on its atoms, over the host's stiffness. This is the strain that would free the cell, to first order, averaged over the dopant's orientations. It includes the free carriers' own effect. The bands below are at the undoped lattice, and the gap's further change is the undoped host's under this strain, in r²SCAN.", "known_error": "Against measured lattices, for 17 dopants in Si, Ge, diamond, GaAs, GaSb and two oxides, the median error in the strain over the dopants' density was 0.25 Å³, or 9%, with every sign right, which passed our check. In those oxides, Nb's in SrTiO₃ was 1% too large, and Sn's in In₂O₃ 37% too small. It has no layered host. ", "mean_linear_strain_percent": 0.331, "linear_strain_over_the_dopants'_density_ang3": 2.7, "gap's_further_change_eV": -0.058}, "bands": {"method": "Each method is a self-consistent run in VASP 6.6.1 (our patched build) on the structure above, with a Gaussian smearing of 0.08 eV and no spin–orbit coupling. Our own script unfolds its orbitals by projecting them on the host's Bloch states. A doped cell's band edge is where most of the weight of the host's edge state has gone, so the dopant's own states may lie in the gap beyond it. Where the dopant splits degenerate states, an edge or valley is the mean of those that fold onto one k-point of the cell. Changes are from the same cell with no dopant, and an edge's own shift is against the mean potential at the cores of the host's atoms beyond the dopant's neighbours. A share on an atom is that of the weight within all the atoms' spheres. Carriers count as free where over half of their orbital (or 35%, if that gives a whole number of them) lies on the host's few states nearest the edge, or nearly all on its nearest dozen, and the edge itself holds some. Two filled orbitals that share one such state evenly count as one. The plane waves reach 330 eV, with the PAW files In_d_GW, P_GW and Sn_d. The undoped host's Fermi surface for that many carriers comes from fine k-meshes of its primitive cell, in the same method, at 0 K, and gives the rigid bands' values. The unfolded band's shift and slope at 4 pairs of k-points then give the values with the dopant, and those with the same carriers in a uniform background in its place. Those points lie away from the array's Bragg planes, on HSE06's surface for the nearest of 0.5, 1, 2 or 3 carriers in the cell. An ordered array also slows an orbital just by mixing in the host's states that it folds nearby, as a random alloy wouldn't. So the slope is divided by that which the same mixture of up to 14 of the nearest would have in the rigid bands. The Fermi level and the edges keep the array's repulsion between those states, except among nearly level ones, whose mean is taken. The optical mass is ne²/ε₀ωp², with ωp unscreened, so a measured plasma edge lies lower by about √ε∞. It has no enhancement by phonons. None of these functionals has the carriers' dynamical screening, which narrows a real doped crystal's gap, and only the hybrid has part of their exchange. The absorption edge is the lowest vertical transition that the carriers don't block, whether or not it's allowed, with no excitons or band tails. The band that holds no carriers is taken to shift as its edge does. The array folds host states near the conduction edge onto each other, and the dopant's self-consistent potential mixes them. The scattering potential is the root-mean-square matrix element between those that first become nearly level, about 0.81 eV from the edge and 1.07 Å⁻¹ apart, times the cell's volume. Where a second band is nearly level at the same wavevector, the mean includes the element with it too, which may be zero by symmetry. In the Born approximation the rate of scattering between them goes as its square. It isn't a mobility, and says nothing of scattering between other states. It's left out where the dopant mixes them strongly with further levels.", "known_error": "The masses missed our check against measured plasma energies: for 10 pairs of host and dopant, HSE06's median error was 32%, and the meta-GGAs' 19 to 34%. In HSE06, Mo in In₂O₃ got no mass, and counts as a miss. P in Ge was within 1%, Sn in In₂O₃ about 10% too light, C in GaAs 45% too heavy, and Nb in SrTiO₃ 65% too light. Two labs' masses for Al in ZnO themselves differ by a factor of 1.8. The rise of the absorption edge, or of the Fermi level over the valence edge, missed our check: for 10 donors in oxides and GaN, HSE06's was always above the measured one, by a median of 0.24 eV, or 82%, and the meta-GGAs' by 0.23 to 0.29 eV. It had the right order in 39 of the 41 pairs of one lab's samples that differ by over 0.05 eV. The gap's narrowing by carriers missed our check: for Si in β-Ga₂O₃ and Zn in GaAs, HSE06 gave only about 12% of that inferred from measurements, and the meta-GGAs about 5%. Which of a dopant's carriers are bound, and its own levels, weren't checked against measurements, and one dopant in a cell can't be a mixture of charge states. Mo on 6.25% of In₂O₃'s In sites has no free electrons here in HSE06, though measured Mo-doped films have 2 to 5×10²⁰ cm⁻³. In our tests on F in ZnO and Al in Si, a cutoff of 620 eV with finer grids moved the meta-GGAs' change of gap, Fermi level and mass by at most 1%. For Al in 54 atoms of Si, a finer k-mesh moved HSE06's by 3%, 1% and under 1%. The array's shape matters. For 147 dopants in two shapes of cell, scaled to one concentration, r²SCAN's change of gap differed by a median of 0.012 eV (28% of it), and for one in ten by over 0.04 eV, or more than its own size. Between two shapes of cell, for 120 donors and acceptors in r²SCAN, the dopant's effect on the Fermi level differed by a median of 0.006 eV (2% of its depth), and for one in ten by over 0.04 eV (9%). Its effect on the mass differed by under 4% of the mass for nine in ten.", "HSE06, a screened hybrid": {"k_mesh": "2×2×2, shifted off Γ", "spin": "It was started with a moment, and the array's moments are all parallel. An edge's level is the two spins' mean.", "outcome": "Each dopant gives 1 free electron to the host's conduction band, or 1.2×10²¹ cm⁻³.", "moment_bohr_magnetons": {"in_the_dopant's_sphere": 0.09, "in_its_neighbours'": 0.16}, "undoped_gap_eV": 1.389, "gap_change_eV": -0.159, "conduction_edge": {"shift_eV": -0.208, "weight_kept_percent": 90, "on_the_dopant_percent": 6.9, "split_in_the_majority_spin_between": [{"shift_eV": -0.259, "weight_percent": 90}, {"shift_eV": 0.977, "weight_percent": 9}], "minority_spin_over_majority_eV": 0.102}, "valence_edge": {"shift_eV": -0.049, "weight_kept_percent": 99, "on_the_dopant_percent": 1.1, "minority_spin_over_majority_eV": 0.021}, "free_electrons": {"undoped_in_a_uniform_background": {"gap_change_eV": -0.054, "fermi_level_above_the_conduction_edge_eV": 1.104, "absorption_edge's_rise_eV": 1.145, "optical_mass_in_electron_masses": 0.289, "unscreened_plasma_energy_eV": 2.42}, "undoped_with_rigid_bands": {"fermi_level_above_the_conduction_edge_eV": 1.088, "absorption_edge's_rise_eV": 1.184, "optical_mass_in_electron_masses": 0.292, "unscreened_plasma_energy_eV": 2.41, "states_at_the_fermi_level_per_eV_cm3": 7.3e+21}}, "scattering_potential_for_electrons_eV_ang3": 100.0, "notes": ["We couldn't follow the unfolded band at the sampled k-points, where the dopant mixes strongly with it or another band crosses it, so it's given no Fermi level or mass."]}, "r²SCAN, a meta-GGA": {"k_mesh": "6×6×6, shifted off Γ", "spin": "It was started with a moment, and lost it.", "outcome": "Each dopant gives 1 free electron to the host's conduction band, or 1.2×10²¹ cm⁻³.", "gap_change_eV": -0.116, "conduction_edge": {"shift_eV": -0.177, "weight_kept_percent": 93, "on_the_dopant_percent": 5.8}, "valence_edge": {"shift_eV": -0.061, "weight_kept_percent": 99, "on_the_dopant_percent": 1.0}, "free_electrons": {"undoped_in_a_uniform_background": {"gap_change_eV": -0.018, "fermi_level_above_the_conduction_edge_eV": 1.031, "absorption_edge's_rise_eV": 1.099, "optical_mass_in_electron_masses": 0.298, "unscreened_plasma_energy_eV": 2.38}, "undoped_with_rigid_bands": {"fermi_level_above_the_conduction_edge_eV": 1.031, "absorption_edge's_rise_eV": 1.117, "optical_mass_in_electron_masses": 0.299, "unscreened_plasma_energy_eV": 2.38, "states_at_the_fermi_level_per_eV_cm3": 7.6e+21}, "rigid_bands'_change_with_spin_orbit_coupling": {"fermi_level's_depth_eV": -0.002, "optical_mass_percent": 0}}, "scattering_potential_for_electrons_eV_ang3": 86.0, "notes": ["We couldn't follow the unfolded band at the sampled k-points, where the dopant mixes strongly with it or another band crosses it, so it's given no Fermi level or mass.", "It may also have a state with a moment, as another method does. Their energies weren't compared."]}, "TASK, a meta-GGA made for band gaps": {"k_mesh": "6×6×6, shifted off Γ", "spin": "It was started with a moment, and the array's moments are all parallel. An edge's level is the two spins' mean.", "outcome": "The dopant mixes so strongly with the host's conduction band that its electrons are neither clearly free nor clearly bound, so they are given no number, Fermi level or mass.", "moment_bohr_magnetons": {"cell": 0.76, "in_the_dopant's_sphere": 0.12, "in_its_neighbours'": 0.27}, "conduction_edge": {"note": "It isn't well defined, since the dopant spreads its weight over levels that lie well apart.", "split_in_the_majority_spin_between": [{"shift_eV": -0.336, "weight_percent": 78}, {"shift_eV": 0.587, "weight_percent": 19}]}, "valence_edge": {"shift_eV": -0.047, "weight_kept_percent": 99, "on_the_dopant_percent": 1.0, "minority_spin_over_majority_eV": 0.033}}, "LAK, a meta-GGA made for gaps and bonding": {"k_mesh": "6×6×6, shifted off Γ", "spin": "It was started with a moment, and the array's moments are all parallel. An edge's level is the two spins' mean.", "outcome": "The dopant mixes so strongly with the host's conduction band that its electrons are neither clearly free nor clearly bound, so they are given no number, Fermi level or mass.", "moment_bohr_magnetons": {"cell": 0.77, "in_the_dopant's_sphere": 0.13, "in_its_neighbours'": 0.25}, "gap_change_eV": -0.145, "conduction_edge": {"shift_eV": -0.197, "weight_kept_percent": 85, "on_the_dopant_percent": 7.9, "split_in_the_majority_spin_between": [{"shift_eV": -0.27, "weight_percent": 85}, {"shift_eV": 0.71, "weight_percent": 13}], "minority_spin_over_majority_eV": 0.148}, "valence_edge": {"shift_eV": -0.052, "weight_kept_percent": 99, "on_the_dopant_percent": 1.1, "minority_spin_over_majority_eV": 0.026}, "scattering_potential_for_electrons_eV_ang3": 96.0}}, "run_times": ["PBEsol relaxation of a doped cell in VASP, 6 runs (64 atoms): 156 to 530 s each on 8 vCPUs (AMD EPYC, Intel Xeon).", "r²SCAN relaxation of a doped cell in VASP, 3 runs (64 atoms): 984 to 3,684 s each on 32 vCPUs (AMD EPYC).", "r²SCAN relaxation of a doped cell in VASP (32 atoms): 384 s on 8 vCPUs (AMD EPYC).", "r²SCAN bands of the doped cell in VASP (32 atoms): 826 s on 16 vCPUs (AMD EPYC).", "r²SCAN relaxation of a doped cell in VASP (32 atoms): 410 s on 16 vCPUs (AMD EPYC).", "r²SCAN stress of the doped cell in VASP (32 atoms): 1,831 s on 16 vCPUs (Intel Xeon).", "r²SCAN stress of the undoped cell in VASP (32 atoms): 750 s on 16 vCPUs (AMD EPYC).", "r²SCAN bands of the doped cell in VASP (32 atoms): 778 s on 32 vCPUs (AMD EPYC).", "r²SCAN bands of the undoped cell in VASP (32 atoms): 580 s on 16 vCPUs (Intel Xeon).", "r²SCAN bands of the undoped cell with carriers in a uniform background in VASP (32 atoms): 570 s on 16 vCPUs (AMD EPYC).", "TASK bands of the doped cell in VASP (32 atoms): 798 s on 32 vCPUs (AMD EPYC).", "TASK bands of the undoped cell in VASP (32 atoms): 611 s on 16 vCPUs (AMD EPYC).", "TASK bands of the undoped cell with carriers in a uniform background in VASP (32 atoms): 572 s on 16 vCPUs (AMD EPYC).", "LAK bands of the doped cell in VASP (32 atoms): 796 s on 32 vCPUs (AMD EPYC).", "LAK bands of the undoped cell in VASP (32 atoms): 669 s on 16 vCPUs (AMD EPYC).", "LAK bands of the undoped cell with carriers in a uniform background in VASP (32 atoms): 654 s on 16 vCPUs (AMD EPYC).", "HSE06 bands of the doped cell in VASP (32 atoms): 3,037 s on 32 vCPUs (AMD EPYC).", "HSE06 bands of the undoped cell in VASP (32 atoms): 1,481 s on 32 vCPUs (AMD EPYC).", "HSE06 bands of the undoped cell with carriers in a uniform background in VASP (32 atoms): 1,488 s on 32 vCPUs (AMD EPYC)."]}